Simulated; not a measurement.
{"formula": "NaLiGa2Se4", "space_group": "I-4", "property": "relaxed structure and formation energy", "method": {"name": "r²SCAN+rVV10", "program": "dft"}, "notes": ["A learned potential took the relaxation's first steps, and DFT finished it. No distortion of lower symmetry was looked for, except any that an order of spins or orbitals brings, so the crystal may be unstable against one.", "The hull is built from a list of measured and predicted phases of these elements, in the same method. Most of those were relaxed by a learned potential and then loosely by DFT, which in a few left the potential's cell as it was.", "A label such as Ga1 counts that element's sites, in the structure's order.", "The formation energy is relative to bcc Na, bcc Li, α-Ga and trigonal Se.", "Our list of phases has no other structure of this formula, so none was compared.", "The gap in r²SCAN+rVV10 is typically 20 to 30% too narrow, by our tests."], "values": {"formation_energy_eV_per_atom": -0.999, "energy_above_hull_meV_per_atom": 25, "cohesive_energy_eV_per_atom": 3.45, "band_gap_eV": 2.57, "gap_is_direct": true, "least_direct_gap_eV": 2.57, "density_g_per_cm3": 4.07, "volume_Å3_per_atom": 24.73, "magnetic_order": "none", "dimensions_of_bonding": 3, "is_polar": false, "nearest_neighbours_Å": {"Ga–Se": 2.4, "Li–Se": 2.63, "Na–Se": 2.79}, "neighbours": {"Na": "4 Se at 2.79 Å [NaSe₄ tetrahedron, angles 103 to 123°]", "Li": "4 Se at 2.63 Å [LiSe₄ tetrahedron, angles 102 to 127°]", "Ga1": "4 Se at 2.40 Å [GaSe₄ tetrahedron]", "Ga2": "4 Se at 2.41 Å [GaSe₄ tetrahedron, angles 104 to 121°]", "Se": "2 Ga at 2.40 and 2.41 Å, 1 Li at 2.63 Å and 1 Na at 2.79 Å"}, "lowest_mixture_of_other_formulas": [{"formula": "NaGaSe2", "space_group": "Cc", "share_of_atoms": 0.5, "formation_energy_eV_per_atom": -1.006, "structure_is_by_analogy": true}, {"formula": "LiGaSe2", "space_group": "I-42d", "share_of_atoms": 0.5, "formation_energy_eV_per_atom": -1.042, "structure_is_by_analogy": true}], "energy_above_that_mixture_meV_per_atom": 25}, "structure": {"cell": {"a": 6.268, "c": 10.072}, "sites": [["Na", "2a", 0, 0, 0], ["Li", "2c", 0, 0.5, 0.25], ["Ga", "2b", 0, 0, 0.5], ["Ga", "2d", 0, 0.5, 0.75], ["Se", "8g", 0.2101, 0.2378, 0.6328]], "relaxed_in": "r²SCAN+rVV10", "before_relaxation": {"source": "a calculated one from the Open Quantum Materials Database", "space_group": "I-4", "cell": {"a": 6.206, "c": 10.75}, "sites": [["Na", "2a", 0, 0, 0], ["Li", "2c", 0, 0.5, 0.25], ["Ga", "2b", 0, 0, 0.5], ["Ga", "2d", 0, 0.5, 0.75], ["Se", "8g", 0.2131, 0.2366, 0.6325]]}}, "notes_on_the_results": {"notes": ["Through its 4 Se, Na shares corners with 4 Li and 8 Ga. Through its 4 Se, Li shares corners with 4 Na and 8 Ga. Through its 4 Se, each Ga shares corners with 4 Na, 4 Li and 4 Ga (Ga–Se–Ga 113°).", "The LiGaSe₂ in the mixture lies 2 meV per atom below a measured form, which is in space group Pna2_1 (COD 1531591).", "No moments survive from a start with parallel spins.", "The band gap is direct, at Γ."], "on_the_method": {"known_error": "On compounds with a large volume per atom in our tests, it missed measured formation enthalpies by 0.06 eV per atom and volumes by 1.7% on average. Its competing phases and elements may have used any of our builds. Put on one zero, their energies agreed within 0.13 meV per atom in nine of ten, but about one magnetic run in fifty ended in another state."}}, "run_times": {"relaxation_and_ground_state": ["The learned potential PET-MAD, first guess at the structure, which DFT may not use (8 atoms): 9 s on 4 vCPUs (AMD EPYC).", "r²SCAN+rVV10 single point, 2 runs (8 atoms): 12 s (200 k-points) and 19 s (4×4×4 k-mesh, spin-polarised) on 4 vCPUs (Intel Xeon).", "r²SCAN+rVV10 relaxation (8 atoms, 4×4×4 k-mesh, 5 steps): 10 s on 4 vCPUs (AMD EPYC).", "r²SCAN+rVV10 single point with band energies, 2 runs (8 atoms, 4×4×4 k-mesh): 8 s (bands at 44 k-points) and 9 s (bands at 3 k-points) on 4 vCPUs (Intel Xeon).", "Together these used 4.5 vCPU-minutes."]}}